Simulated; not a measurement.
{"formula": "Na2CeNpN4", "space_group": "P2/m", "property": "orbital make-up of the electronic states", "method": {"name": "r²SCAN, with Löwdin's projections of the states", "program": "our DFT code", "known_error": "In our tests on 61 crystals, our DFT code and VASP agreed within 0.05 eV on a centre and 1 point on a share nine times in ten, but another choice of orbitals often changes a share by 10 to 60% of itself, and typically moves a centre by 0.1 eV, or by 0.3 for an early metal's d and 0.7 for a metal's p."}, "notes": ["Our DFT code projects the states on free atoms' orbitals, made orthogonal by Löwdin's method, and our own script averages over energy, so counts and shares are approximate.", "A shell's centre is the mean energy of the middle 80% of its filled states, over all its element's atoms, and its marks are the means around their 10% and 90% points. Its count includes its share of the bonds, so a formally empty shell has one too.", "What a shell has below the lowest energy that is counted, as in the 2s bands of N, O and F, is left out, so its count can be short.", "Energies are from the valence-band top, and states are counted down to −12 eV. A shell may have gaps between its marks, so its centre is a mean and needn't be a level. Weight in a distant band can pull a mark far out, and the centre too.", "In reality the 5f states of Np are much changed by spin–orbit coupling and by correlation, which are left out, so their figures are only a rough guide.", "The shares of the highest filled and the lowest empty state are means over any states that are degenerate with them. Those within 0.3 eV can differ, since a flatter band nearby can outweigh that state.", "The rest of the states lies in shells that aren't named, such as most elements' outer s, or in no orbital, as between the atoms. Most metals' empty p shells aren't projected on, so their neighbours' counts and shares take in part of that weight.", "The d shells of Ce and Np are wide enough to take in part of the neighbours' states, so their weight in the filled states can be too high.", "These states are calculated without spin–orbit coupling, which would split Ce 4f.", "The remaining notes are on the crystal's structure and ground state.", "A partly filled 5f shell has several states in r²SCAN, and a calculation can end in one that is up to 0.1 eV per atom above the lowest, with another gap and another ranking of the magnetic orders.", "The ground state's moments on neptunium are the spins alone, without the orbital moments that spin–orbit coupling brings. The real moments on neptunium, and their order, may be quite different, or they may vanish.", "r²SCAN puts the filled 5f levels of neptunium too high and the empty ones too low, so the real gap may be much wider than r²SCAN's.", "With spin–orbit coupling a gap in r²SCAN is usually too narrow, so it needn't be nearer the real one than the gap without.", "r²SCAN can choose the wrong magnetic order, or give one to a crystal that really has none."], "structure": {"cell": {"a": 5.918, "b": 3.551, "c": 6.045, "beta": 109.39}, "sites": [["Na", "1a", 0, 0, 0], ["Na", "1f", 0, 0.5, 0.5], ["Ce", "1e", 0.5, 0.5, 0], ["Np", "1g", 0.5, 0, 0.5], ["N", "2m", 0.3184, 0, 0.7384], ["N", "2n", 0.3113, 0.5, 0.2841]], "relaxed_in": "r²SCAN", "starting_structure": "a calculated one from the Alexandria database"}, "values": {"filled_shells": {"Ce 5d": {"electrons_per_atom": 1.7, "centre_eV": -2.62, "lower_mark_eV": -6.6, "upper_mark_eV": -1.2}, "Ce 4f": {"electrons_per_atom": 1.0, "centre_eV": -1.22, "lower_mark_eV": -2.6, "upper_mark_eV": -0.5}, "Np 6d": {"electrons_per_atom": 1.9, "centre_eV": -2.84, "lower_mark_eV": -4.6, "upper_mark_eV": -1.5}, "Np 5f": {"electrons_per_atom": 3.8, "centre_eV": -1.24, "lower_mark_eV": -2.6, "upper_mark_eV": -0.2}, "N 2p": {"electrons_per_atom": 3.8, "centre_eV": -2.04, "lower_mark_eV": -3.4, "upper_mark_eV": -0.8}}, "shares_within_0.3_eV_of_the_valence_band_top_percent": {"Np 5f": 81, "N 2p": 13, "Ce 4f": 3, "Ce 5d": 1, "the rest": 2}, "shares_within_0.3_eV_of_the_conduction_band_bottom_percent": {"Ce 4f": 58, "Np 5f": 34, "N 2p": 3, "Ce 5d": 2, "Np 6d": 1, "the rest": 2}, "shares_of_the_highest_filled_state_percent": {"N 2p": 43, "Np 5f": 40, "Ce 4f": 10, "the rest": 8}, "shares_of_the_lowest_empty_state_percent": {"Np 5f": 76, "Ce 5d": 10, "Ce 4f": 8, "N 2p": 4, "the rest": 3}}, "ground_state": {"method": "r²SCAN", "program": "our DFT code", "energy_above_hull_meV_per_atom": 0, "magnetic_order": "antiferromagnetic"}, "run_times": {"this_property": ["Our DFT code, r²SCAN single point with density of states (16 atoms, 100 k-points, 800-point k-mesh for the density of states, spin-polarised): 71 s on 16 vCPUs (Intel Xeon)."]}}